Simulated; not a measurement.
{"formula": "NbO2", "space_group": "I4_1/a", "property": "the electronic and static permittivities, Born charges and optical vibrations at Γ", "method": {"name": "the dielectric response, starting from the crystal as relaxed in r²SCANh", "program": "our DFT code", "run_in": "r²SCANh", "as_run": ["Our DFT code calculated the response to a field by perturbation theory in r²SCANh, for the relaxed crystal."], "by_quantity": ["birefringence: r²SCANh, of the electrons alone, at long wavelengths; in size", "refractive index: r²SCANh, of the electrons alone, at long wavelengths"], "in_general": "Perturbation theory gives the electronic permittivity and, except in most magnets, the Born charges. Where it can't take the ground state's functional, another stands in. Harmonic vibrations give the ions' part. Against measurements, r²SCAN's electronic permittivity was typically 5% off (HSE06's 2%), at worst 31% high or 66% low, and the top frequency 3%. Across 120 crystals, r²SCAN's static permittivity was typically 4% off below 20, and 21% above. Our DFT code gives the electrons' response and force constants. A repeat uses VASP. Our own scripts take slopes where runs give only forces or Berry phases, impose symmetry and sum rules, find the modes, and apply Gonze and Lee's formulas."}, "values": {"electronic_permittivity": 7.48, "static_permittivity": null, "refractive_index": 2.734, "birefringence": 0.186, "lowest_optical_vibration_at_Γ_in_cm⁻¹": null, "highest_vibration_at_Γ_without_the_longitudinal_shift_in_cm⁻¹": null, "highest_vibration_at_Γ_with_the_longitudinal_shift_in_cm⁻¹": null}, "structure": {"origin_choice": 2, "cell": {"a": 13.714, "c": 5.958}, "sites": [["Nb", "16f", 0.1141, 0.1247, 0.4735], ["Nb", "16f", 0.1252, 0.3849, 0.2203], ["O", "16f", 0.0127, 0.3743, -0.0077], ["O", "16f", 0.0255, 0.3755, 0.5018], ["O", "16f", 0.125, 0.0241, 0.7496], ["O", "16f", 0.1249, 0.0129, 0.2562]], "relaxed_in": "r²SCANh", "starting_structure": "a measured one from the Crystallography Open Database"}, "notes_on_the_results": {"notes": ["Our DFT code calculated the response to a field by perturbation theory in r²SCANh, for the relaxed crystal.", "Electronic permittivity ε∞, with the ions held: 7.13 in the plane of a and b and 8.16 along c, with a mean of 7.48. Well below the gap and above the vibrations, the mean gives a refractive index of 2.734, and the birefringence is 0.186, with the higher index for a field along c.", "Born charges in e, as means over directions: Nb1 +5.64 (principal values +4.34, +5.00 and +7.59), Nb2 +4.74 (principal values +3.06, +3.62 and +7.54), O1 −2.15 (principal values −4.50, −1.32 and −0.62), O2 −3.02 (principal values −4.67, −3.20 and −1.19), O3 −3.02 (principal values −4.81, −3.04 and −1.20), O4 −2.20 (principal values −4.54, −1.32 and −0.74).", "The run for the vibrations at Γ was stopped at our time limit, so neither they nor the static permittivity are given."]}, "run_times": {"this_calculation": ["Our DFT code, r²SCANh DFPT Γ-point phonons with their ground state, unfinished (48 atoms, 3×3×3 k-mesh): 10 h on 32 vCPUs (AMD EPYC).", "Our DFT code, r²SCANh single point (48 atoms, 24 k-points): 6.8 min on 16 vCPUs (AMD EPYC).", "Our DFT code, r²SCANh DFPT permittivity and Born charges with their ground state (48 atoms, 24 k-points): 3.8 h on 32 vCPUs (AMD EPYC).", "Together these used 444 vCPU-hours."]}}